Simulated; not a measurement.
{"formula": "TiPdPtZn", "space_group": "I-4m2", "property": "optical response and colour of a metal", "method": {"name": "r²SCAN", "program": "dft", "known_error": "In our tests on 21 metals, its reflectance near 633 nm missed the measured one by 4 percentage points in the median, but by 19 to 28 in copper, TiN and AuAl₂, and in an earlier test by 38 in VN."}, "notes": ["The spectrum is that of independent particles, without local fields or spin–orbit coupling. The free electrons' damping isn't calculated, but taken as 0.1 eV. The transitions between bands are smeared by 0.1 eV, and their lifetimes, which would smooth peaks and dips, are left out.", "A reflectance is a flat surface's at normal incidence, and the colour is that of its mirror reflection in daylight. They and ε are means over polarisations. The film is free-standing and has that mean ε, and the sunlight is AM1.5G. The sphere is far smaller than the wavelength, and a value for a range is a mean over photon energy. The dip is the lowest clear local minimum from 390 to 750 nm, and its place is only rough.", "The lowest plasmon is taken as the first energy at which ε₁ rises through zero with an ε₂ under 2, or under 5 if that zero is sharp. The strongest peak of energy loss can lie far higher. Over 8 eV ε₁ often grazes zero, so the plasmon can be many eV wide, and another zero could have counted. Its energy hasn't been tested against measurement."], "structure": {"cell": {"a": 3.972, "c": 7.402}, "sites": [["Ti", "2a", 0, 0, 0], ["Pd", "2c", 0, 0.5, 0.25], ["Pt", "2d", 0, 0.5, 0.75], ["Zn", "2b", 0, 0, 0.5]], "relaxed_in": "r²SCAN", "starting_structure": "a calculated one from the Alexandria database"}, "values": {"unscreened_plasma_energy_of_free_electrons_eV": 1.7, "least_unscreened_plasma_energy_over_polarisations_eV": 1.55, "polarisation_of_plasmon_and_onset": "across c", "lowest_plasmon_eV": 12.88, "interband_onset_eV": null, "reflectance_percent": {"450 nm": 47, "550 nm": 54, "633 nm": 53, "650 nm": 53}, "permittivity_at_633_nm": {"ε1": 8.3, "ε2": 26}, "dip_in_reflectance": {"wavelength_nm": 430, "reflectance_percent": 46}, "interband_ε2": {"0.5 eV": 63, "0.75 eV": 42, "1 eV": 34, "1.25 eV": 32, "1.5 eV": 27, "2 eV": 26, "3 eV": 18, "5 eV": 8.8}, "colour_CIELAB": {"L*": 78, "a*": -3, "b*": 5, "C*": 6}, "sunlight_absorbed_by_an_opaque_piece_percent": 45, "daylight_through_a_10_nm_film_percent": 18, "width_of_hyperbolic_range_eV": 0.0, "absorption_of_a_small_sphere_in_water_um2_per_um3": {"400 to 700 nm": 11, "700 to 1350 nm": 4.2}, "mean_interband_ε2_from_800_to_2500_nm": 37}, "ground_state": {"method": "r²SCAN", "program": "dft", "energy_above_hull_meV_per_atom": 16, "magnetic_order": "none"}, "notes_on_the_results": {"notes": ["The free electrons' plasma energy is 1.70 eV (1.8 across c and 1.6 along c). The plasmon is given for light polarised across c, where the crystal conducts best. That polarisation's ε₁ first rises through zero at 0.13 eV, but with an ε₂ of 132 that is too damped to count as a plasmon. The lowest zero that is sharp, or has little loss, is the plasmon at 12.88 eV.", "Up to 8 eV, the mean ε₂ of the transitions between bands has a local peak of 21 at 3.4 eV. For light polarised across c, the ε₂ of the transitions between bands is already over 1 at 0.3 eV, the lowest energy that is looked at, so no onset is given. A clear window, in which it stays under 1 just above the plasmon, is looked for only where the plasmon lies under 5 eV.", "At 633 nm, by axis, ε is 7.4 + 30i across c and 10 + 17i along c. Depending on the polarisation, it reflects 57% across c and 46% along c, a contrast of 11 points.", "The absorption of a small sphere of it in water has no strong, clear peak between 0.5 and 5 eV, but rises to 61 μm² per μm³ by 5 eV. The sphere's plasmon needs ε₁ near −3.5 and a small ε₂.", "From 3.14 eV to 3.64 eV, ε₁ is negative for one polarisation and positive for another, and that is the widest of several such stretches. But to count as hyperbolic it has to be larger in size than ε₂ in both, and no such range is 0.05 eV wide. Within that stretch it comes nearest at 3.28 eV, where ε is −1.7 + 17i across c and 14 + 26i along c.", "The remaining notes are on the crystal's structure and ground state.", "Spin–orbit coupling takes the ground state's density of states at the Fermi level from 0.20 to 0.16 per eV per atom."]}, "run_times": {"this_property": ["r²SCAN single point with independent-particle optics (4 atoms, 972 k-points, 486-point k-mesh for the optics, 65 bands, k·p interpolation between the k-points): 41 s on 4 vCPUs (AMD EPYC)."]}}